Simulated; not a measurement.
{"film": "amorphous In–Ga–Zn oxide (In:Ga:Zn = 1:4:1)", "defect": "one N in place of an O", "series": "N atoms in place of O in amorphous In–Ga–Zn oxide (In:Ga:Zn = 1:4:1), from site to site", "method": "Plane-wave PAW DFT in our DFT code, at the one k-point (¼, ¼, ¼) and at the film's own fixed lattice. r²SCAN found the structures, with the middle of a smooth cutoff at 330 eV in the searches and then at 540 eV. HSE06, DD-PBE0 and HISS are single points at those structures, at 510 eV. DD-PBE0 has 1/ε∞ = 0.294 of exact exchange, by the film's calculated ε∞, and HISS is a double range-separated hybrid. An even number of electrons was relaxed without spin, and then tested for a lower magnetic state in r²SCAN, but not in the hybrids. \"HSE06, relaxed\" is no single point, but has each structure converged again in HSE06. At each charge DFT relaxed starting structures about the site. Where a first round of those gave a form of the wanted sort, with an even number of electrons, a learned potential proposed more. The lowest form of that sort was taken, which needn't be the lowest in the cell. Where hops were searched, it then settled, step by step, into any lower minimum that it reaches with its charge kept, either over less than 0.2 eV or, if that minimum is no hop away, by a way no higher than its lowest hop. The film wasn't annealed about it. At −1 it's the ion N³⁻ at the chosen O's site, or within 2.5 Å of it. At 0 that N has one hole, and at +1 it's bonded to a neighbouring O, wherever the two then lie. A lone N with two holes, or one that is bonded to several O, wasn't searched. A single hole counts as trapped if two atoms have at least 0.45 of its spin in r²SCAN, by Hirshfeld's moments. r²SCAN tends to spread a hole, and to distort the film too little about it. It may find none where a hybrid would, and the hybrids' single points may bind one too weakly. That, or a missed form, would make the correlation energy U too low. A formation energy has the Fermi level at the same method's conduction edge, counts N from ½N₂ and O from ½O₂ at rest, and has Kumagai and Oba's correction for a charge's images. A level (q/q′) is the Fermi level at which those charges' lowest forms tie. Unless they say otherwise, levels are counted from the same method's conduction edge in the perfect cell, with its atoms at rest, so a positive one is in the band. The valence edge is that cell's highest filled level, and a level under it means that the holes would rather be in the band. Two charges' forms may lie at different places, and what is calculated from both then includes the energy of that move. The edges are from a 2×2×2 mesh through Γ. Electrons that spread over more than a quarter of the atoms are the band's, and give no value. Atoms' charges and spins, lengths and harmonic wavenumbers are r²SCAN's, the last with all but the defect's own atoms held. A free energy adds the ideal gases, those atoms' modes and an O₂'s spin states, less the chosen O's three modes for each O of the film that those atoms include or replace, and no other change in the film's vibrations or edges. To see whether the glass itself had relaxed, each of r²SCAN's forms was undone and relaxed, which can miss a gain. A form one hop away wasn't, and may include one. It's the end of a hop that was recorded, and others may end lower. In, Ga and Zn count as bonded to O, F or N within 2.65, 2.35 and 2.5 Å, and to Cl within 0.35 more. Two anions are bonded within 2.1 Å, or 2.3 with Cl. A metal's count of O leaves out an added O₂. Its bond to O is broken or made if it passes that length by 0.15 Å on both sides. Coordinates are in Å from the middle of the defect's anions, or from the O that has most of a lone hole, as are a form's distances to the chosen site and to other forms. The film's change leaves out any atom that is added or taken out, with its bonds.", "film's_making": "The film is modelled by 8 cubic, periodic and stoichiometric cells of 174 atoms, with no surface and no hydrogen of their own. A learned potential cooled each from a melt, at 10 K/ps from 1,900 to 700 K, at no pressure. r²SCAN relaxed the cells to zero pressure, though a cube keeps a shear stress of about 1 GPa, and aged them: it put a vacancy (neutral, and +2) or a proton at each O, or a hydride beside each metal atom, relaxed, undid that and relaxed again, and kept any form that was over 0.04 eV lower with no O–O or metal–metal bond. A wider search can still find lower ones. A sputtered or ALD film isn't made so, and its structure may differ.", "known_errors": "At 30 sites of ten such defects in three compositions, r²SCAN's search was repeated with up to twice the starts and other random shakes. Of their 55 forms, 51 kept their energy within 0.05 eV. The other four differed by 0.3 to 0.5 eV (20 to 35% of r²SCAN's mean gap), two each way, so a search can miss a lower form. In cells four times as large, relaxed again in r²SCAN at the lower cutoff and with no new search, 55 formation energies moved by 0.13 eV, and 39 levels by 0.12 (root mean squares; both about 9% of that gap). Those of charged added O, of two holes and of two trapped electrons moved by up to 0.5. At the same structures, 16 r²SCAN levels differed in VASP by 0.04 eV, and 47 formation energies by 0.08 (root mean squares; 3 and 6% of that gap). From each method's conduction edge, 27 two-electron levels of added O, and of N, F or Cl in an O's place, lay on average 0.60 eV higher in r²SCAN than in the RPA with G₀W₀'s edge, and 0.42 higher in HSE06 (20 and 14% of G₀W₀'s gap). DD-PBE0's and HISS's differed from the RPA's by 2 and 4% of it (root mean squares).", "lab_check": "No energy or level of this defect in an amorphous film was compared with a measurement, so those and their trends with composition are unchecked. In crystals, the enthalpies of making Zn₃N₂, GaN and InN from their metals' oxides and N₂, with O₂ given off, were compared with measured ones, at 298 K and with r²SCAN's harmonic modes. HSE06's were 8% too low (0.39 eV for each N; a root mean square), which misses our bar of 0.2 eV, DD-PBE0's 8%, r²SCAN's 6% and HISS's 3%. HSE06's changes between metals were off by 22% of the measured changes, within our bar of 50%. In crystalline ZnO, the (0/−1) level's depth under the conduction edge was compared with a measured optical threshold. HSE06's was 45% too shallow (0.95 eV), which misses our bar of 0.3 eV, r²SCAN's 72%, DD-PBE0's 30% and HISS's 27%, though a threshold can overstate a level's depth. There HSE06 puts most of the neutral form's hole on N, as is observed. The level's change between oxides is unchecked. HSE06's gap of amorphous InGaZnO₄ is 21% under measured ones, and DD-PBE0's and HISS's are 8 to 9% over.", "cell": {"atoms": "In12 Ga48 Zn12 O102", "side_Å": 13.08, "film's_density_g/cm³": 5.53}, "site": "cell 6, site 145 (Ga3), an O that was chosen at random, apart from its cell's others", "that_O_in_the_perfect_film": {"its_metals_(and_how_many_O_each_has)": "Ga at 1.80 Å (4 O), Ga at 1.81 Å (4 O), Ga at 2.03 Å (6 O)", "Bader_charge_e": -1.3, "electron's_potential_energy_over_the_mean_at_O_eV": 0.23, "atoms_within_3.5_Å_of_it_xyz": "O 0.00 0.00 0.00; Ga 1.25 0.78 -1.04; Ga -0.31 -1.79 -0.08; Ga -1.97 0.48 0.09; O -2.06 -1.33 -0.59; O -1.46 2.02 1.10; O -1.98 -0.35 2.06; O 1.71 2.45 -0.40; O 1.83 -0.34 -2.43; O 1.14 -2.79 -0.64; O 0.35 1.84 -2.44; O -2.50 1.37 -1.54; O 3.22 0.34 0.28; O -0.76 -2.97 1.30"}, "cell's_gap_eV": {"r²SCAN": 1.68, "HSE06": 2.82, "DD-PBE0": 3.96, "HISS": 3.75, "HSE06, relaxed": 2.9}, "calculated_static_permittivity_in_the_correction": 11.9, "charges": [{"charge": "+1", "starting_structures": "33", "it_is": "N bonded to an O", "bonds": ["O–N at 1.431 Å"], "its_anions": [{"atom": "O", "its_metals_(and_how_many_O_each_has)": "Ga at 1.85 Å (4 O)", "Bader_charge_e": -0.81}, {"atom": "N", "its_metals_(and_how_many_O_each_has)": "Ga at 1.88 Å (3 O), Ga at 1.94 Å (3 O), Ga at 2.01 Å (4 O)", "Bader_charge_e": -0.9}], "from_the_chosen_site_Å": 1.28, "film's_change": {"furthest_move": "O by 1.79 Å", "move_over_0.5_Å": "3 O and 4 Ga", "bonds_broken": "6 Ga–O", "bonds_made": "3 Ga–O"}, "atoms_within_3.5_Å_xyz": "O 0.28 0.55 0.36; N -0.28 -0.55 -0.36; Ga 1.02 -1.64 -1.18; Ga -1.82 0.21 -1.41; Ga 2.10 0.87 0.47; Ga -1.46 -1.90 0.37; O -2.28 1.21 0.22; O 2.55 -0.82 -0.30; O -0.49 1.05 -2.67; O -2.32 -1.72 -1.29; O 1.93 1.44 2.22; O -2.60 -1.28 1.71; Ga -2.72 0.59 1.94", "its_own_atoms'_wavenumbers_cm⁻¹": [971, 735, 572, 538, 399, 162], "highest_filled_Kohn–Sham_level,_where_it's_over_the_valence_edge_and_lies_at_the_defect,_from_the_conduction_edge_eV": {"HSE06": -2.59, "DD-PBE0": -3.71, "HISS": -3.47, "HSE06, relaxed": -2.58}, "formation_energy_eV": {"r²SCAN": 5.28, "HSE06": 5.37, "DD-PBE0": 5.87, "HISS": 5.8, "HSE06, relaxed": 5.39}, "of_which_the_images'_correction_in_r²SCAN_eV": 0.16, "to_add_for_a_free_energy_eV": {"against": "1 bar of N₂ and 0.2 bar of O₂"}}, {"charge": "0", "starting_structures": "7, of which 2 shared their charge with a band, or had no bond to hold it", "its_anions": [{"atom": "N", "its_metals_(and_how_many_O_each_has)": "Ga at 1.85 Å (3 O), Ga at 1.86 Å (3 O), Ga at 2.00 Å (5 O)", "Bader_charge_e": -1.14, "spin": 0.78}], "atoms_with_at_least_0.1_of_the_hole's_spin": [{"atom": "N", "its_metals_(and_how_many_O_each_has)": "Ga at 1.85 Å (3 O), Ga at 1.86 Å (3 O), Ga at 2.00 Å (5 O)", "Bader_charge_e": -1.14, "spin": 0.78, "is_the_defect's_own_atom": true}], "from_the_chosen_site_Å": 0.09, "film's_change": {"furthest_move": "O by 0.10 Å"}, "atoms_within_3.5_Å_xyz": "N 0.00 0.00 0.00; Ga 1.34 0.78 -1.02; Ga -0.25 -1.84 0.06; Ga -1.94 0.47 0.15; O -2.00 -1.39 -0.52; O -1.43 2.01 1.20; O -1.93 -0.39 2.15; O 0.42 1.83 -2.41; O 1.90 -0.36 -2.40; O 1.85 2.44 -0.40; O 1.18 -2.86 -0.56; O -2.46 1.35 -1.49; O 3.29 0.30 0.37; O -0.73 -3.04 1.40", "formation_energy_eV": {"r²SCAN": 4.63, "HSE06": 4.71, "DD-PBE0": 4.72, "HISS": 4.77, "HSE06, relaxed": 4.71}}, {"charge": "−1", "starting_structures": "21", "it_is": "a nitride ion", "its_anions": [{"atom": "N", "its_metals_(and_how_many_O_each_has)": "Ga at 1.79 Å (3 O), Ga at 1.81 Å (3 O), Ga at 1.91 Å (4 O)", "Bader_charge_e": -1.57}], "from_the_chosen_site_Å": 0.16, "film's_change": {"furthest_move": "O by 0.36 Å"}, "atoms_within_3.5_Å_xyz": "N 0.00 0.00 0.00; Ga 1.06 0.71 -1.25; Ga -0.27 -1.78 -0.14; Ga -1.86 0.43 -0.09; O -2.12 -1.44 -0.66; O -1.66 2.02 1.00; O -2.11 -0.41 2.00; O 1.89 2.31 -0.79; O 1.77 -0.39 -2.64; O 1.09 -2.92 -0.76; O 0.24 1.82 -2.66; O 3.27 0.21 0.40; O -2.58 1.31 -1.66; O -0.80 -3.05 1.19", "its_own_atoms'_wavenumbers_cm⁻¹": [865, 645, 394], "highest_filled_Kohn–Sham_level,_where_it's_over_the_valence_edge_and_lies_at_the_defect,_from_the_conduction_edge_eV": {"r²SCAN": -0.51, "HSE06": -1.39, "DD-PBE0": -2.47, "HISS": -2.16, "HSE06, relaxed": -1.44}, "formation_energy_eV": {"r²SCAN": 4.35, "HSE06": 4.13, "DD-PBE0": 3.69, "HISS": 3.94, "HSE06, relaxed": 4.09}, "of_which_the_images'_correction_in_r²SCAN_eV": 0.14, "to_add_for_a_free_energy_eV": {"against": "1 bar of N₂ and 0.2 bar of O₂", "100 °C": -0.05}}], "between_the_charges'_forms_in_r²SCAN_Å": {"+1 and 0": 1.3, "+1 and −1": 1.2, "0 and −1": 0.2}, "levels_from_the_conduction_edge_eV": {"(+1/−1)": {"r²SCAN": -0.46, "HSE06": -0.62, "DD-PBE0": -1.09, "HISS": -0.93, "HSE06, relaxed": -0.65}, "(+1/0)": {"r²SCAN": -0.65, "HSE06": -0.65, "DD-PBE0": -1.16, "HISS": -1.02, "HSE06, relaxed": -0.68}, "(0/−1)": {"r²SCAN": -0.28, "HSE06": -0.58, "DD-PBE0": -1.02, "HISS": -0.84, "HSE06, relaxed": -0.62}}, "those_levels_over_the_valence_edge_eV": {"(+1/−1)": {"r²SCAN": 1.22, "HSE06": 2.2, "DD-PBE0": 2.87, "HISS": 2.82, "HSE06, relaxed": 2.25}, "(+1/0)": {"r²SCAN": 1.03, "HSE06": 2.16, "DD-PBE0": 2.8, "HISS": 2.73, "HSE06, relaxed": 2.22}, "(0/−1)": {"r²SCAN": 1.4, "HSE06": 2.24, "DD-PBE0": 2.94, "HISS": 2.91, "HSE06, relaxed": 2.28}}, "correlation_energy_U,_the_second_electron's_level_less_the_first's_eV": {"r²SCAN": 0.37, "HSE06": 0.08, "DD-PBE0": 0.13, "HISS": 0.18, "HSE06, relaxed": 0.07}, "stablest_of_these_charges_at_the_conduction_edge,_before_any_hop": {"r²SCAN": "−1", "HSE06": "−1", "DD-PBE0": "−1", "HISS": "−1", "HSE06, relaxed": "−1"}, "those_methods_agree_on_it": true, "formation_energy_of_this_site's_bare_vacancy,_before_any_settling_elsewhere,_by_charge_eV": {"+2": {"r²SCAN": 4.82, "HSE06": 5.37, "DD-PBE0": 6.49, "HISS": 6.74, "HSE06, relaxed": 5.44}, "0": {"r²SCAN": 3.31, "HSE06": 3.11, "DD-PBE0": 3.19, "HISS": 3.43, "HSE06, relaxed": 3.08}}, "energy_of_filling_it_from_½N₂,_with_electrons_at_the_conduction_edge_eV": {"from charge 0 to −1": {"r²SCAN": 1.04, "HSE06": 1.03, "DD-PBE0": 0.51, "HISS": 0.51, "HSE06, relaxed": 1.01}, "from charge +2 to −1": {"r²SCAN": -0.47, "HSE06": -1.24, "DD-PBE0": -2.8, "HISS": -2.8, "HSE06, relaxed": -1.35}}, "notes": ["At charge +1, the film doesn't go back once the defect is undone, but in r²SCAN stays 0.09 eV over where it began."], "note_on_the_runs": "A run of rough relaxations has up to four, with the time of all and the steps of the longest.", "run_times": ["rough r²SCAN relaxations of a search, in our DFT code, 32 runs (174 atoms): 77 to 1,066 s each on 4 vCPUs (AMD EPYC, Intel Xeon).", "relaxations with a learned potential, and not DFT, 2 runs (174 atoms): 6 s each on one shared H100.", "r²SCAN relaxation and single point, in our DFT code, 5 runs (174 atoms): 305 to 720 s each on 8 vCPUs (AMD EPYC, Intel Xeon).", "single points in HSE06, DD-PBE0, HISS, with the search for lower states, in our DFT code, 3 runs (174 atoms): 41 to 106 s each on one H100.", "HSE06 relaxation and single point, in our DFT code, 3 runs (174 atoms): 25 to 45 s each on one H100.", "r²SCAN force constants by finite differences, in our DFT code, 3 runs (174 atoms): 234 to 609 s each on 8 vCPUs (AMD EPYC, Intel Xeon).", "the molecule N₂ in each method, with its modes, in our DFT code (2 atoms): 301 s on 8 vCPUs (Intel Xeon).", "the molecule O₂ in each method, in our DFT code (2 atoms): 68 s on one H200.", "single points in HSE06, DD-PBE0, HISS, with the search for lower states, in our DFT code (174 atoms): 970 s on 16 vCPUs (AMD EPYC).", "HSE06 relaxation and single point, in our DFT code (174 atoms): 1,206 s on 16 vCPUs (Intel Xeon).", "single points in r²SCAN, HSE06, DD-PBE0, HISS, with the search for lower states, in our DFT code (174 atoms): 3,591 s on 32 vCPUs (AMD EPYC).", "single points in HSE06, with the search for lower states, in our DFT code (174 atoms): 40 s on one H100."]}